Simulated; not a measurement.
{"material": "amorphous SiO₂/largely crystalline HfO₂ with an oxide layer of 50% Ba and 50% Y", "family": "dipole layers between amorphous silica and largely crystalline hafnia", "design": {"dopant": "Y", "codopant": "Ba", "share": 50}, "added_cations_1e14_per_cm2": {"Ba": 3.63, "Y": 3.63}, "method": "Learned potentials made this structure. NEP89 quenched the two films, and PET-MAD relaxed them, and then, with every mass set to 25 u, melted the middle of the stack at 5000 K, held it at 3200 K for 4.5 ps, cooled it to 1400 K in 9 ps and then to 100 K, and relaxed it. r²SCAN at 500 eV (PAW, Γ point, dipole correction) then relaxed it for up to 12 steps, towards 0.12 eV/Å. Atoms tagged 0 stayed where the potentials put them, and those tagged 2 moved as one body. The undoped stacks' and crystalline oxides' values were calculated beforehand in the DFT code, with the same PAW files. A threshold shift is the vacuum step of a blank, which is the same stack with a layer of HfO₂, less this stack's.", "check_against_measurements": "This method missed its check: for six elements, differences between mean shifts were 0.32 V off, where 0.25 was allowed and predicting no change gives 0.44. That supports a large change's direction, and not its size. The other quantities are unchecked. No measured shift was compared for Ba. Measured with Y alone, in other stacks: −0.14 V for 0.1 nm of its oxide, and −0.22 V for 0.7 nm (Zheng et al., IEEE Transactions on Electron Devices, 2022).", "limits": "There is no silicon channel, gate metal or fixed charge, and the layer was put at the interface by hand. The potentials have no explicit long-range electrostatics. PET-MAD's energies favour large dipoles more than r²SCAN's do, so it probably exaggerates differences between layers. The slab's free faces can set its gap. The melt's height is fixed by an assumed volume for each oxide, which the added thickness mostly repeats.", "note": "This is one small glass. Its step scatters from glass to glass by 0.6 to 1.2 V, depending on the layer, so only the mean of many is a prediction. A state's shares are as the DFT code divides it among the atoms, and another division would give other shares.", "zero_of_the_shifts": "The blank only adds HfO₂ to HfO₂, which should shift nothing, yet its vacuum step lies 0.26 ± 0.05 V from that of the stack with no layer, for an unknown cause. So the zero of these shifts is unsure by about that much, and those from the blank were mostly more negative than the measured ones.", "threshold_shift_of_all_cells_V": {"mean": -1.091, "standard_error": 0.063, "cells": 128, "mean_from_the_stack_with_no_layer": -0.827}, "r2SCAN": {"vacuum_step_hafnia_less_silica_eV": -0.325, "slab_gap_eV": 4.157, "highest_filled_state_shares": {"O": 0.95, "Si": 0.0, "Hf": 0.05, "Ba": 0.0, "Y": 0.0}, "lowest_empty_state_shares": {"O": 0.64, "Si": 0.14, "Hf": 0.06, "Ba": 0.1, "Y": 0.05}, "threshold_shift_V": -0.951, "largest_force_left_eV_per_angstrom": 0.066, "dopants": {"Ba": {"effective_coordination_number": 5.41, "oxygen_bond_angstrom": 2.725, "share_of_its_oxygens_on_Si": 0.57, "share_of_its_oxygens_on_Hf": 0.39}, "Y": {"effective_coordination_number": 4.88, "oxygen_bond_angstrom": 2.235, "share_of_its_oxygens_on_Si": 0.53, "share_of_its_oxygens_on_Hf": 0.41}}, "Si_O_Si_bridges": 43, "oxygens_on_one_Si": 10, "O_O_bonds": 0}, "structure_from_the_learned_potentials": {"cell_angstrom": [10.5, 10.5, 29.0], "elements": "O O O O O O Si O Si Si Si O O O O O Si Si Si O O O O O O Si Si Si O O O Si O O O O Si O O O O Si O O O O Si Si O O Si Si O O Si O O O O O Si Si Si Si O O O Si O O O Si O O Hf O O Hf Hf Hf O O O Hf O O O O Hf O O O Hf O O Hf O O O O Hf O Hf O O Hf O O O O O O Hf Hf Hf O Hf Hf O O O Hf Hf O Hf O O O Hf O Hf O O O O O O O O Hf Hf O O Hf O O O Ba Ba O Ba Y O O O Y Y O O Y Ba O", "tags": "010001100100101110101101100111011110100001101111011100001100000110101010222211121121122122122121222111221222211122111111122211121211212121222211111111111111111111", "positions_angstrom": [[2.609, 7.785, 8.047], [4.055, 6.682, 10.571], [5.663, 5.964, 8.264], [4.306, 8.141, 6.099], [8.296, 1.01, 5.935], [7.793, 8.0, 11.782], [9.338, 1.436, 12.177], [8.242, 5.737, 7.259], [5.286, 4.387, 8.198], [9.871, 4.408, 11.65], [10.488, 8.053, 6.213], [6.395, 3.799, 7.188], [3.362, 1.002, 12.869], [2.153, 3.563, 5.479], [5.092, 4.169, 9.827], [1.113, 0.158, 9.939], [2.326, 5.188, 12.783], [8.825, 5.439, 5.772], [1.296, 7.305, 8.838], [3.838, 4.085, 7.536], [4.717, 1.036, 9.963], [2.341, 4.822, 14.326], [0.274, 1.742, 5.768], [6.744, 1.805, 14.906], [7.713, 9.786, 15.036], [6.728, 1.001, 6.266], [0.624, 3.317, 6.013], [7.009, 0.443, 14.086], [7.771, 7.177, 9.452], [9.296, 1.304, 10.538], [6.477, 1.127, 7.893], [5.721, 0.218, 9.057], [0.885, 4.797, 12.143], [6.785, 9.759, 9.906], [3.699, 4.596, 12.05], [6.797, 8.0, 7.283], [0.853, 4.126, 9.129], [1.538, 8.068, 5.695], [9.853, 0.628, 7.963], [2.889, 5.972, 6.024], [6.051, 10.086, 5.842], [2.992, 7.668, 11.296], [1.904, 3.178, 9.859], [4.785, 4.361, 5.119], [5.61, 10.178, 13.52], [1.257, 5.718, 9.046], [3.991, 10.055, 13.173], [10.07, 0.25, 9.546], [9.567, 6.902, 5.475], [9.963, 4.176, 10.049], [7.858, 8.606, 10.239], [7.476, 6.463, 12.441], [9.976, 4.324, 5.443], [4.895, 9.647, 8.163], [7.15, 6.618, 8.076], [6.222, 2.207, 5.282], [0.553, 8.433, 15.299], [1.632, 7.892, 10.372], [7.487, 4.775, 5.01], [0.604, 3.731, 7.567], [3.409, 4.463, 6.002], [5.507, 8.925, 6.845], [6.265, 3.812, 5.568], [4.802, 5.277, 11.004], [3.613, 9.082, 11.816], [0.049, 7.833, 7.864], [6.2, 5.708, 11.703], [2.859, 7.511, 6.463], [8.869, 5.628, 12.064], [9.984, 9.557, 5.864], [0.078, 0.679, 12.843], [9.77, 0.587, 6.356], [8.854, 3.662, 21.976], [1.861, 8.913, 21.983], [7.104, 10.327, 22.462], [3.604, 1.267, 23.99], [0.057, 4.808, 20.246], [3.66, 0.884, 18.494], [1.865, 3.412, 19.854], [5.356, 2.414, 23.564], [1.786, 1.983, 18.346], [5.436, 4.836, 18.347], [3.61, 8.958, 23.942], [0.093, 0.868, 18.589], [3.726, 6.273, 16.449], [1.857, 6.191, 22.174], [7.107, 6.518, 23.986], [0.123, 10.056, 20.218], [7.106, 5.077, 22.46], [1.857, 3.664, 21.979], [8.698, 4.76, 18.331], [5.359, 3.66, 21.977], [3.605, 10.326, 22.465], [5.559, 7.351, 18.207], [8.856, 8.911, 21.98], [7.106, 6.1, 18.774], [0.107, 6.518, 23.988], [5.354, 0.94, 22.176], [7.106, 1.268, 23.986], [0.036, 5.479, 16.502], [0.084, 5.962, 18.478], [8.733, 10.001, 18.339], [8.855, 2.415, 23.561], [3.607, 3.709, 23.936], [3.585, 7.544, 19.849], [1.858, 7.662, 23.566], [1.856, 0.941, 22.175], [0.105, 1.269, 23.988], [3.608, 6.516, 23.986], [3.662, 4.808, 20.303], [8.752, 7.362, 18.065], [1.932, 4.789, 18.395], [0.106, 10.328, 22.464], [3.606, 5.077, 22.46], [8.866, 8.642, 19.869], [1.888, 9.949, 18.155], [5.326, 3.46, 19.858], [3.66, 6.052, 18.435], [7.098, 4.825, 20.36], [7.09, 10.078, 20.332], [8.774, 2.037, 18.226], [5.357, 7.663, 23.562], [1.856, 2.414, 23.564], [0.105, 8.959, 23.939], [5.338, 8.7, 19.811], [3.588, 10.044, 20.226], [5.443, 2.08, 18.257], [8.856, 0.938, 22.174], [1.838, 8.637, 19.725], [5.354, 8.912, 21.977], [7.056, 0.881, 18.761], [7.149, 7.538, 20.182], [5.357, 6.189, 22.171], [10.426, 0.518, 16.506], [7.104, 8.96, 23.936], [3.505, 1.006, 16.468], [7.106, 3.711, 23.938], [7.099, 2.292, 20.185], [0.103, 3.71, 23.935], [0.106, 5.078, 22.461], [8.857, 7.663, 23.565], [8.857, 6.19, 22.174], [0.07, 7.526, 19.95], [8.839, 3.422, 19.875], [5.428, 10.066, 18.32], [7.958, 0.784, 12.786], [7.232, 6.621, 13.995], [4.426, 2.898, 15.155], [9.172, 3.273, 15.869], [0.04, 2.304, 20.081], [5.532, 7.945, 15.474], [1.711, 6.507, 15.717], [3.626, 2.3, 20.011], [3.338, 9.249, 14.43], [1.707, 7.266, 18.034], [1.885, 10.242, 15.853], [2.729, 1.38, 10.688], [9.37, 3.079, 12.477], [9.34, 9.284, 10.02], [9.245, 9.087, 16.362], [10.453, 8.715, 12.57], [2.409, 6.859, 12.625]]}, "structure_after_r2SCAN": {"cell_angstrom": [10.5, 10.5, 29.0], "elements": "O O O O O O Si O Si Si Si O O O O O Si Si Si O O O O O O Si Si Si O O O Si O O O O Si O O O O Si O O O O Si Si O O Si Si O O Si O O O O O Si Si Si Si O O O Si O O O Si O O Hf O O Hf Hf Hf O O O Hf O O O O Hf O O O Hf O O Hf O O O O Hf O Hf O O Hf O O O O O O Hf Hf Hf O Hf Hf O O O Hf Hf O Hf O O O Hf O Hf O O O O O O O O Hf Hf O O Hf O O O Ba Ba O Ba Y O O O Y Y O O Y Ba O", "tags": "010001100100101110101101100111011110100001101111011100001100000110101010222211121121122122122121222111221222211122111111122211121211212121222211111111111111111111", "positions_angstrom": [[2.609, 7.785, 8.047], [4.054, 6.658, 10.461], [5.663, 5.964, 8.264], [4.306, 8.141, 6.099], [8.296, 1.01, 5.935], [7.695, 8.034, 11.776], [9.35, 1.585, 12.083], [8.242, 5.737, 7.259], [5.286, 4.387, 8.198], [9.885, 4.529, 11.514], [10.488, 8.053, 6.213], [6.395, 3.799, 7.188], [2.985, 0.883, 12.663], [2.153, 3.563, 5.479], [5.105, 4.139, 9.812], [1.071, 0.026, 9.917], [2.301, 5.253, 12.689], [8.825, 5.439, 5.772], [1.295, 7.298, 8.812], [3.838, 4.085, 7.536], [4.679, 1.096, 9.906], [2.198, 4.938, 14.218], [0.274, 1.742, 5.768], [6.632, 2.151, 14.573], [7.592, 10.102, 14.665], [6.728, 1.001, 6.266], [0.624, 3.317, 6.013], [6.886, 0.793, 13.783], [7.748, 7.197, 9.453], [9.399, 1.418, 10.452], [6.477, 1.127, 7.893], [5.69, 0.243, 9.049], [0.897, 4.982, 11.919], [6.694, 9.783, 9.939], [3.686, 4.638, 12.006], [6.797, 8.0, 7.283], [0.825, 4.16, 9.099], [1.538, 8.068, 5.695], [9.853, 0.628, 7.963], [2.889, 5.972, 6.024], [6.051, 10.086, 5.842], [3.037, 7.684, 11.185], [1.829, 3.194, 9.859], [4.785, 4.361, 5.119], [5.516, 10.505, 13.165], [1.297, 5.717, 8.987], [3.949, 10.111, 12.932], [10.043, 0.254, 9.523], [9.567, 6.902, 5.475], [9.897, 4.267, 9.924], [7.766, 8.634, 10.232], [7.462, 6.465, 12.376], [9.976, 4.324, 5.443], [4.895, 9.647, 8.163], [7.15, 6.618, 8.076], [6.222, 2.207, 5.282], [0.61, 9.029, 14.666], [1.627, 7.868, 10.333], [7.487, 4.775, 5.01], [0.604, 3.731, 7.567], [3.409, 4.463, 6.002], [5.507, 8.925, 6.845], [6.265, 3.812, 5.568], [4.794, 5.272, 10.954], [3.72, 9.09, 11.592], [0.049, 7.833, 7.864], [6.191, 5.718, 11.638], [2.859, 7.511, 6.463], [8.881, 5.732, 11.94], [9.984, 9.557, 5.864], [0.042, 0.812, 12.818], [9.77, 0.587, 6.356], [8.82, 4.203, 21.256], [1.827, 9.454, 21.262], [7.07, 10.868, 21.741], [3.57, 1.808, 23.27], [0.022, 5.349, 19.543], [3.55, 1.372, 17.73], [1.814, 3.937, 19.138], [5.322, 2.955, 22.844], [1.735, 2.576, 17.604], [5.468, 5.307, 17.622], [3.576, 9.499, 23.221], [0.085, 1.407, 17.877], [3.823, 6.598, 15.842], [1.823, 6.732, 21.453], [7.073, 7.059, 23.265], [0.078, 10.602, 19.544], [7.072, 5.618, 21.74], [1.823, 4.204, 21.258], [8.725, 5.336, 17.624], [5.325, 4.201, 21.257], [3.571, 10.867, 21.744], [5.483, 7.83, 17.624], [8.822, 9.452, 21.259], [7.101, 6.635, 18.119], [0.074, 7.058, 23.267], [5.321, 1.48, 21.455], [7.072, 1.809, 23.266], [0.022, 6.314, 15.792], [0.101, 6.54, 17.787], [8.727, 10.576, 17.67], [8.821, 2.956, 22.841], [3.573, 4.25, 23.215], [3.561, 8.094, 19.25], [1.824, 8.203, 22.845], [1.822, 1.482, 21.454], [0.072, 1.81, 23.268], [3.574, 7.057, 23.266], [3.652, 5.336, 19.574], [8.673, 7.939, 17.394], [1.872, 5.335, 17.698], [0.072, 10.869, 21.744], [3.572, 5.618, 21.739], [8.823, 9.207, 19.176], [1.807, 10.526, 17.518], [5.297, 3.947, 19.139], [3.635, 6.588, 17.848], [7.089, 5.342, 19.649], [7.044, 10.627, 19.592], [8.743, 2.614, 17.504], [5.323, 8.204, 22.841], [1.822, 2.955, 22.843], [0.071, 9.5, 23.219], [5.303, 9.26, 19.132], [3.564, 10.589, 19.522], [5.376, 2.601, 17.506], [8.822, 1.479, 21.453], [1.832, 9.212, 19.05], [5.32, 9.452, 21.256], [7.021, 1.418, 17.986], [7.124, 8.073, 19.515], [5.323, 6.73, 21.451], [10.397, 1.059, 15.838], [7.07, 9.501, 23.216], [3.383, 1.542, 15.739], [7.072, 4.252, 23.217], [7.056, 2.811, 19.428], [0.069, 4.251, 23.214], [0.072, 5.619, 21.74], [8.823, 8.204, 22.844], [8.823, 6.731, 21.453], [0.051, 8.094, 19.186], [8.818, 3.951, 19.155], [5.381, 10.569, 17.581], [7.878, 1.054, 12.495], [7.273, 6.475, 13.942], [4.582, 3.753, 15.191], [9.146, 4.111, 15.262], [0.01, 2.84, 19.381], [5.637, 8.299, 15.11], [1.889, 7.19, 15.133], [3.578, 2.824, 19.255], [3.36, 9.299, 14.196], [1.828, 7.81, 17.372], [1.725, 11.029, 14.759], [2.658, 1.365, 10.528], [9.448, 3.222, 12.382], [9.221, 9.347, 9.969], [9.323, 9.577, 15.791], [10.454, 8.756, 12.287], [2.475, 6.936, 12.557]]}, "run_times": ["melt and quench of 2 cells with the learned potential PET-MAD, 64 runs (162 atoms): 2,029 to 4,530 s each on 4 vCPUs (AMD EPYC, Intel Xeon).", "r²SCAN relaxation, 128 runs (162 atoms): 105 to 1,453 s each on 16 vCPUs (AMD EPYC, Intel Xeon).", "HSE06 single point, 4 runs (162 atoms): 361 to 460 s each on 16 vCPUs (AMD EPYC)."]}